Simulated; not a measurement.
{"formula": "CaCuAs2", "space_group": "Cmcm", "property": "orbital make-up of the electronic states", "method": {"name": "r²SCAN, with Löwdin's projections of the states", "program": "our DFT code", "known_error": "In our tests on 61 crystals, our DFT code and VASP agreed within 0.05 eV on a centre and 1 point on a share nine times in ten, but another choice of orbitals often changes a share by 10 to 60% of itself, and typically moves a centre by 0.1 eV, or by 0.3 for an early metal's d and 0.7 for a metal's p."}, "notes": ["Our DFT code projects the states on free atoms' orbitals, made orthogonal by Löwdin's method, and our own script averages over energy, so counts and shares are approximate.", "A shell's centre is the mean energy of the middle 80% of its filled states, over all its element's atoms, and its marks are the means around their 10% and 90% points. Its count includes its share of the bonds, so a formally empty shell has one too.", "Energies are from the Fermi level, and states are counted down to −12 eV, or −17 for As 4s and As 4p. A shell may have gaps between its marks, so its centre is a mean and needn't be a level. Weight in a distant band can pull a mark far out, and the centre too.", "Densities of states are of both spins, and are converged to about 5%, except beside narrow peaks and in dips. Those at the Fermi level are averaged over about 0.1 eV, so beside a steep edge they take in its tail.", "The rest of the states lies in shells that aren't named, such as most elements' outer s, or in no orbital, as between the atoms. Most metals' empty p shells aren't projected on, so their neighbours' counts and shares take in part of that weight.", "The empty d shell of Ca is projected on for the shares, and not for the counts.", "The d shell of Ca is wide enough to take in part of the neighbours' states, so its weight at the Fermi level can be too high."], "values": {"filled_shells": {"Cu 3d": {"electrons_per_atom": 9.7, "centre_eV": -3.48, "lower_mark_eV": -4.6, "upper_mark_eV": -2.2}, "As 4s": {"electrons_per_atom": 1.8, "centre_eV": -11.15, "lower_mark_eV": -13.1, "upper_mark_eV": -4.9}, "As 4p": {"electrons_per_atom": 4.0, "centre_eV": -3.46, "lower_mark_eV": -6.6, "upper_mark_eV": -0.8}}, "states_at_the_fermi_level_per_eV_per_atom": 0.27, "mean_states_per_eV_per_atom_in_ranges_from_the_fermi_level": {"−1.5 to 0 eV": 0.39, "−0.3 to 0 eV": 0.34, "0 to 0.3 eV": 0.24, "0 to 1.5 eV": 0.26}, "shares_at_the_fermi_level_percent": {"As 4p": 65, "Cu 3d": 12, "Ca 3d": 12, "As 4s": 6, "the rest": 5}, "states_at_the_fermi_level_per_eV_per_atom_of_its_element": {"Ca 3d": 0.13, "Cu 3d": 0.13, "As 4s": 0.032, "As 4p": 0.35}}, "structure": {"cell": {"a": 4.21, "b": 16.282, "c": 4.625}, "sites": [["Ca", "4c", 0, 0.1048, 0.25], ["Cu", "4c", 0, 0.3212, 0.25], ["As", "4c", 0, 0.467, 0.25], ["As", "4c", 0, 0.7451, 0.25]], "relaxed_in": "r²SCAN", "starting_structure": "a calculated one from the Alexandria database"}, "ground_state": {"method": "r²SCAN", "program": "our DFT code", "energy_above_hull_meV_per_atom": 72, "magnetic_order": "none"}, "notes_on_the_results": {"notes": ["Within 1.5 eV of the Fermi level the density of states, per eV and atom and averaged over about 0.1 eV, is highest (0.48) at the lower end of that range. Within 1.5 eV of the Fermi level it is lowest (0.22) at +0.60 eV.", "The remaining notes are on the crystal's structure and ground state.", "Another structure of this formula, one from Alexandria in space group Pnma, lies 43 meV per atom below the crystal."]}, "run_times": {"this_property": ["Our DFT code, r²SCAN single point with density of states, 2 runs (8 atoms, 648 k-points, 3,584-point k-mesh for the density of states): 59 to 60 s each on 16 vCPUs (Intel Xeon).", "Of these, the runs added for the analysis of the shells (methods run: r²SCAN) used 16 vCPU-minutes.", "Of these, the runs added for the analysis of the Fermi level (methods run: r²SCAN) used 16 vCPU-minutes.", "A calculation may also rest on runs that weren't added for it."]}}